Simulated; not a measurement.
{"material": "amorphous Ge₂₇As₁₂Se₆₁", "family": "selector and phase-change alloys", "design": {"base": "Se", "second": "As", "second_percent": 12, "third": "Ge", "third_percent": 27, "fourth": null, "fourth_percent": 0}, "nominal_atomic_percent": {"As": 12.0, "Ge": 27.0, "Se": 61.0}, "method": "One cell of this glass, which learned potentials quenched from the melt and DFT then relaxed. One cell's values scatter about the glass's. The melts were cooled under a load, which was chosen to bring six trial glasses near their measured densities. So fast a quench leaves more disorder than a real glass has, and the composition may really crystallise or unmix. VASP then calculated the cells in r²SCAN+rVV10 at one k-point, without spin. A cell counts as relaxed if no force is over 0.15 eV/Å. A learned potential proposes how the ions follow a strain or a field, and directions in which it slides are pinned. That can leave one cell's modulus a fifth too high. The moduli are Voigt's averages, an upper bound. Neighbours are counted within 0.4 Å of the sum of their covalent radii but not across four-membered rings, and their means are over the atoms. The mean bond length averages each kind of bond's median. The formation energy is from the elements' crystals and molecules, whose runs had their own cutoff and k-meshes, with no correction. The electrons' responses are plain r²SCAN's. The spectrum is of independent electrons on a finer mesh, with the empty bands raised by HSE06's shift. Tauc's line is fitted where α is 100,000 to 400,000 per cm. The index is at 1550 nm, from that spectrum alone. The index leaves out the defects' absorption, below the Tauc gap or under 0.25 eV in r²SCAN. A nearly gapless cell's index can be a fifth from the others'.", "check_against_measurements": {"summary": "Against measurements on chalcogenide films and glasses, this method's mean error, and its root-mean-square error in a change, were: density 3% low and 4% (32 cases, and 1 with no value); Young's modulus 14% low and 20% (32 cases); index 7% high and 11% (18 cases); dielectric constant κ 4% high and 24% (8 cases, and 2 with no value); Tauc gap 22% low and 29% (27 cases). Over amorphous materials of all sorts, they were 1% high and 2% for 50 bond lengths, and 1% high and 13% for 53 coordination numbers. Between like materials the Tauc gap did no better than predicting no change. There were too few cases to judge dielectric constant κ. No formation energy or thermal conductivity was compared.", "properties": {"density": {"bar": "met", "least_change_taken_as_resolved": "10%"}, "Young's modulus": {"bar": "missed, with an error in a change of 20%, against a bar of 13% and 44% for predicting no change", "least_change_taken_as_resolved": "22%"}, "refractive index": {"bar": "missed, with an error in a change of 11%, against a bar of 3.5% and 22% for predicting no change", "least_change_taken_as_resolved": "13%"}, "mean bond length": {"bar": "missed, with an error in a change of 2.7% among films, against a bar of 2% and 22% for predicting no change", "least_change_taken_as_resolved": "4%"}, "mean coordination number": {"bar": "missed, with an error in a change of 13% (15% among films), against a bar of 10% and 69% for predicting no change", "least_change_taken_as_resolved": "17%"}}, "failed": {"Tauc gap, between like materials": "an error in a change of 29%, against a bar of 9% and 24% for predicting no change"}}, "atoms_in_the_cell": {"As": 12, "Ge": 27, "Se": 61}, "density_g_per_cm3": 4.265, "youngs_modulus_gpa": 16.128, "mean_coordination": 2.66, "mean_bond_length_angstrom": 2.4, "formation_energy_ev_per_atom": -0.154, "static_dielectric_constant": 11.143, "refractive_index": 2.674, "tauc_gap_ev": 1.334, "bulk_modulus_gpa": 12.809, "shear_modulus_gpa": 6.25, "electronic_dielectric_constant": 6.825, "hse06_gap_between_levels_at_gamma_ev": 1.233, "failures": [], "structure_from_the_learned_potential": {"cubic_cell_side_angstrom": 14.3, "positions_angstrom": {"As": [[13.461, 12.018, 1.127], [6.393, 0.097, 12.815], [6.769, 4.466, 3.317], [8.156, 3.728, 8.502], [10.022, 11.401, 10.444], [1.533, 1.264, 1.82], [8.055, 6.584, 3.402], [11.586, 5.759, 3.521], [7.852, 7.629, 10.561], [5.824, 6.122, 6.807], [7.861, 10.071, 11.083], [8.117, 11.226, 4.468]], "Ge": [[13.282, 4.408, 11.05], [12.055, 5.11, 14.263], [1.192, 1.164, 5.136], [4.423, 14.224, 9.906], [14.222, 8.237, 3.495], [10.898, 9.521, 9.071], [9.784, 4.95, 11.62], [13.415, 12.662, 12.194], [4.479, 5.826, 0.039], [13.842, 0.174, 0.759], [7.604, 1.444, 2.121], [5.619, 9.341, 13.916], [5.48, 10.485, 10.506], [14.028, 10.467, 10.194], [2.331, 2.713, 9.765], [13.942, 9.146, 6.935], [4.66, 2.119, 1.085], [2.818, 5.572, 11.712], [9.004, 0.331, 9.672], [0.249, 5.942, 9.297], [10.881, 14.137, 2.815], [0.709, 6.329, 1.246], [12.486, 1.554, 5.715], [6.608, 7.723, 5.037], [10.572, 3.296, 8.58], [3.062, 4.05, 7.015], [5.577, 10.366, 2.931]], "Se": [[10.738, 3.447, 13.174], [12.568, 8.639, 10.52], [1.883, 13.854, 3.511], [3.442, 6.275, 6.301], [5.102, 5.141, 12.166], [4.311, 10.793, 0.956], [5.292, 13.709, 7.766], [6.159, 7.305, 0.786], [3.68, 11.986, 7.743], [4.986, 10.092, 8.228], [7.762, 10.372, 13.431], [11.179, 1.311, 9.712], [11.766, 11.908, 13.708], [4.403, 8.912, 11.922], [4.594, 8.556, 4.093], [7.957, 9.416, 6.032], [8.771, 3.152, 3.243], [5.371, 1.622, 11.271], [12.12, 12.141, 3.075], [4.406, 3.553, 8.955], [12.75, 12.496, 9.897], [10.474, 0.473, 5.079], [14.031, 0.566, 12.711], [13.784, 6.767, 7.116], [5.453, 1.024, 3.021], [4.602, 12.451, 11.506], [9.229, 7.076, 12.478], [3.289, 2.256, 5.476], [13.893, 2.585, 4.111], [1.43, 6.376, 3.494], [1.715, 3.488, 11.937], [0.921, 11.082, 12.129], [13.161, 6.354, 12.594], [0.746, 9.926, 4.94], [9.058, 12.512, 8.584], [2.086, 0.372, 9.669], [5.884, 12.18, 4.4], [0.885, 3.72, 8.081], [2.388, 6.935, 9.861], [14.105, 0.204, 6.834], [11.211, 5.325, 9.729], [8.624, 14.177, 12.038], [12.052, 7.951, 4.349], [14.029, 8.497, 1.125], [7.652, 1.441, 8.061], [11.849, 10.323, 7.034], [11.842, 1.37, 1.307], [1.234, 10.034, 8.453], [10.621, 6.371, 1.377], [7.935, 3.681, 10.901], [7.863, 10.011, 2.372], [3.088, 0.698, 0.028], [9.215, 7.866, 8.631], [9.646, 5.793, 4.994], [6.804, 2.377, 14.239], [13.946, 4.196, 1.07], [3.619, 4.228, 1.579], [8.704, 13.659, 1.918], [11.893, 3.655, 6.672], [6.37, 4.082, 5.697], [2.369, 6.938, 13.763]]}}, "structure_relaxed_by_dft": {"cubic_cell_side_angstrom": 14.404, "positions_angstrom": {"As": [[13.536, 12.251, 1.389], [6.655, 14.184, 13.026], [6.861, 4.511, 3.12], [8.296, 3.821, 8.395], [9.938, 11.679, 10.46], [1.572, 1.292, 1.938], [8.115, 6.641, 3.178], [11.773, 6.211, 3.412], [7.911, 7.724, 10.495], [5.925, 6.063, 6.636], [7.741, 10.18, 11.019], [7.94, 11.278, 4.29]], "Ge": [[13.381, 4.438, 11.122], [12.41, 5.397, 14.368], [1.158, 1.065, 5.224], [4.544, 14.212, 9.917], [14.397, 8.225, 4.014], [10.904, 9.775, 9.201], [9.907, 5.043, 11.641], [13.323, 12.834, 12.566], [4.344, 5.829, 14.361], [13.901, 0.299, 0.948], [7.708, 1.423, 2.056], [5.494, 9.23, 13.782], [5.333, 10.448, 10.422], [13.932, 10.583, 10.603], [2.421, 2.665, 9.713], [14.122, 9.297, 7.36], [4.726, 2.226, 1.113], [2.884, 5.545, 11.713], [8.914, 0.627, 9.852], [0.353, 5.818, 9.332], [10.978, 0.002, 3.041], [1.305, 6.051, 2.058], [12.569, 1.745, 5.847], [6.603, 7.69, 4.829], [10.728, 3.434, 8.542], [3.169, 3.96, 6.951], [5.445, 10.247, 2.68]], "Se": [[10.952, 3.744, 13.327], [12.384, 8.818, 10.811], [1.859, 13.881, 3.564], [3.567, 6.087, 5.984], [5.112, 4.958, 12.284], [4.134, 10.621, 0.744], [5.37, 13.719, 7.743], [6.148, 7.262, 0.569], [3.777, 11.995, 7.554], [4.971, 10.058, 8.103], [7.538, 10.43, 13.361], [11.369, 1.366, 9.35], [11.735, 12.147, 14.169], [4.273, 8.813, 11.798], [4.538, 8.395, 3.857], [7.837, 9.455, 5.857], [8.917, 3.269, 2.883], [5.757, 1.347, 11.171], [12.247, 12.429, 3.365], [4.51, 3.439, 8.895], [12.679, 12.654, 10.269], [10.507, 0.72, 5.256], [14.106, 0.601, 12.99], [13.681, 6.955, 7.469], [5.613, 1.183, 3.098], [4.255, 12.315, 11.333], [9.29, 7.214, 12.408], [3.307, 2.065, 5.51], [14.048, 2.53, 4.151], [0.649, 6.012, 4.469], [1.735, 3.453, 11.846], [0.677, 11.198, 12.566], [13.502, 6.458, 12.564], [0.928, 9.918, 5.414], [9.14, 12.817, 8.594], [2.188, 0.333, 9.699], [5.663, 12.113, 4.106], [0.969, 3.671, 7.986], [2.519, 6.761, 9.726], [14.119, 0.31, 6.978], [11.341, 5.461, 9.769], [8.838, 13.908, 12.662], [12.061, 8.384, 4.386], [0.559, 8.41, 1.752], [7.82, 1.602, 7.764], [12.071, 10.554, 7.276], [11.9, 1.503, 1.485], [1.177, 10.211, 8.988], [11.037, 6.905, 1.202], [8.119, 3.705, 10.868], [7.778, 10.045, 2.207], [3.102, 0.704, 0.171], [9.296, 8.105, 8.578], [9.737, 5.859, 4.735], [6.848, 2.098, 14.232], [14.048, 4.318, 1.219], [3.56, 4.349, 1.668], [8.846, 13.761, 2.163], [12.065, 3.93, 6.639], [6.664, 4.088, 5.533], [2.303, 6.821, 13.648]]}}, "run_times": ["melt and quench on a learned NEP in LAMMPS, and an anneal on PET-MAD-S 1.6, 6 runs (100 atoms): 700 to 1,049 s each on 4 vCPUs (AMD EPYC, Intel Xeon).", "r²SCAN+rVV10 relaxation in VASP, 6 runs (100 atoms): 623 to 1,488 s each on 16 vCPUs (AMD EPYC, Intel Xeon).", "r²SCAN response to a field in VASP, 4 runs (100 atoms): 1,444 to 2,426 s each on 16 vCPUs (AMD EPYC).", "r²SCAN+rVV10 force constants in VASP, 4 runs (100 atoms): 516 to 948 s each on 16 vCPUs (AMD EPYC, Intel Xeon).", "r²SCAN+rVV10 elastic constants in VASP, 6 runs (100 atoms): 927 to 1,323 s each on 16 vCPUs (AMD EPYC, Intel Xeon).", "HSE06 levels in VASP, 4 runs (100 atoms): 214 to 351 s each on 16 vCPUs (AMD EPYC, Intel Xeon).", "r²SCAN optical spectrum in VASP, 4 runs (100 atoms): 509 to 782 s each on 16 vCPUs (AMD EPYC, Intel Xeon)."]}